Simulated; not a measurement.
{"formula": "Cd3AsCl3", "space_group": "Pnma", "property": "spin–orbit splittings at the band edges", "method": {"name": "r²SCAN with spin–orbit coupling", "program": "dft", "known_error": "In our tests on 11 semiconductors with no atom heavier than tellurium, r²SCAN's split-off energies were typically 5% under the measured ones (in Carrier and Wei, arXiv:cond-mat/0403409), while its gaps are usually too narrow, and its spin splittings have had only one test against measurement (Sakano et al., arXiv:1205.3005)."}, "notes": ["The bands, and so the gap, were made self-consistent with spin–orbit coupling, with no atom moved.", "The crystal has an inversion, which with time reversal keeps every level twofold, so no band's spins are split.", "Coordinates of k are in the reciprocal axes of the conventional cell.", "The remaining notes are on the crystal's structure and ground state.", "The gap in r²SCAN+rVV10 is typically 20 to 30% too narrow, by our tests."], "values": {"r²SCAN_gap_without_the_coupling_eV": 1.98, "r²SCAN_gap_with_the_coupling_eV": 1.98, "valence_top_at": "near k = (0, 0.25, 0)", "conduction_bottom_at": "Γ", "valence_spin_splitting_meV": 0, "valence_spin_splitting_coefficient_α_eV_Å": 0, "conduction_spin_splitting_meV": 0, "conduction_spin_splitting_coefficient_α_eV_Å": 0}, "structure": {"cell": {"a": 13.183, "b": 8.056, "c": 7.042}, "sites": [["Cd", "4a", 0, 0, 0], ["Cd", "4c", 0.0874, 0.25, 0.5066], ["Cd", "4c", 0.26, 0.25, 0.0053], ["As", "4c", 0.0829, 0.25, 0.1496], ["Cl", "4c", 0.4167, 0.25, 0.8009], ["Cl", "8d", 0.1692, 0.0186, 0.7035]], "relaxed_in": "r²SCAN+rVV10", "starting_structure": "a measured one from the Crystallography Open Database"}, "ground_state": {"method": "r²SCAN+rVV10", "program": "dft", "energy_above_hull_meV_per_atom": 11, "magnetic_order": "none"}, "notes_on_the_results": {"notes": ["Without the coupling, neither edge is a threefold level that lies clear of the other bands, so no split-off energy is given."]}, "run_times": {"this_property": ["r²SCAN single point (28 atoms, 18 k-points): 22 s on 4 vCPUs (AMD EPYC).", "r²SCAN single point (28 atoms, 72 k-points): 19 s on 16 vCPUs (AMD EPYC).", "r²SCAN single point with band energies, 2 runs (28 atoms, 18 k-points): 16 s (bands at 14 k-points) and 33 s (bands at 61 k-points) on 16 vCPUs (AMD EPYC).", "r²SCAN+SOC single point with band energies (28 atoms, 18 k-points, with a search for the band edges over many further k-points): 47 s on 16 vCPUs (AMD EPYC).", "Together these used 32 vCPU-minutes."]}}